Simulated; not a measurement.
{"formula": "HoTe3", "space_group": "Cmcm", "property": "electron–phonon coupling and superconductivity", "method": {"name": "Harmonic phonons and their coupling to the electrons by linear response in r²SCAN, without spin–orbit coupling, and then the isotropic Eliashberg equations, with an assumed μ* of 0.13, the conventional value (arXiv:cond-mat/9604124), which we take at the phonons' root mean square energy", "program": "our DFT code", "known_error": "In our tests on 39 superconductors it gave 0.3 to 5.5 times the measured transition temperature, and typically 1.3 times, on 20 its λ was typically 1.5 times the value inferred from experiment, and a few metals that hardly superconduct, or don't, got transitions of up to 12 K, but no crystal in those tests has 4f moments."}, "notes": ["The mesh of phonons stands for a supercell 13 Å wide. The electrons' smearing of 0.4 eV, with which the phonons were calculated, can hide a weak charge-density wave. For the sums over the Fermi surface, the phonons and their coupling were interpolated onto a much denser mesh.", "The 4f moments of Ho, which would break the pairs and could remove any transition, are left out.", "Our own script gets the gap at 0 K, which is Δ and not 2Δ, from the isotropic transition by Mitrović's fit, the coherence length from that gap, and the penetration depth from λ and the plasma energy, as means over directions for a crystal without defects.", "The remaining notes are on the crystal's structure and ground state.", "Ho is calculated as trivalent, with its 4f electrons held in the core, so their moment and levels are left out. Its PAW file is pslibrary's, regenerated with an added f projector that was set by agreement with VASP.", "The ground state's values with spin–orbit coupling are our DFT code's without it, plus the changes that VASP finds in r²SCAN, since our DFT code can't add it with our PAW files that hold 4f electrons in the core."], "caution": "Some of these results are doubtful; see the notes after them.", "values": {"electron_phonon_coupling_lambda": 0.61, "lambda_by_the_element_that_moves": {"Ho": 0.11, "Te": 0.5}, "three_lowest_branches_share_of_lambda_percent": 20, "most_strongly_coupled_share_of_the_zone_that_gives_half_of_lambda_percent": 22, "superconducting_temperature_without_4f_moments_K": 1.7, "superconducting_temperature_at_other_mu_star_without_4f_moments_K": {"0.10": 2.5, "0.16": 1.1}, "superconducting_temperature_anisotropic_without_4f_moments_K": 1.9, "superconducting_temperature_by_mcmillans_formula_without_4f_moments_K": 1.8, "superconducting_temperature_by_allen_and_dynes_formula_without_4f_moments_K": 1.9, "superconducting_gap_without_4f_moments_meV": 0.26, "gap_spread_without_4f_moments_percent": 68, "london_penetration_depth_without_4f_moments_nm": 42, "coherence_length_without_4f_moments_nm": 750, "sommerfeld_coefficient_with_phonon_enhancement_mJ_per_K2_per_mol_of_formula_units": 2.9, "states_of_both_spins_at_fermi_level_per_eV_per_atom": 0.19, "plasma_energy_eV": 5.9, "root_mean_square_fermi_speed_1e6_m_per_s": 1.47, "coupling_weighted_logarithmic_mean_phonon_energy_meV": 9.3, "coupling_weighted_root_mean_square_phonon_energy_meV": 11, "lambda_times_mean_square_phonon_energy_meV2": 69, "phonon_energy_below_which_half_of_lambda_lies_meV": 9.9, "highest_phonon_energy_meV": 20}, "structure": {"cell": {"a": 4.255, "b": 25.567, "c": 4.351}, "sites": [["Ho", "4c", 0, 0.1703, 0.25], ["Te", "4c", 0, 0.2941, 0.25], ["Te", "4c", 0, 0.5731, 0.25], ["Te", "4c", 0, 0.9267, 0.25]], "relaxed_in": "r²SCAN+rVV10", "starting_structure": "a measured one from the Crystallography Open Database"}, "ground_state": {"method": "r²SCAN+rVV10", "program": "our DFT code", "energy_above_hull_meV_per_atom": 0, "magnetic_order_without_4f_moments": "none"}, "notes_on_the_results": {"notes": ["The values aren't for the structure given, but for the one to which it relaxes again in r²SCAN without dispersion forces, where its volume is 3.4% larger and its cell's proportions change by 2%.", "The density of states is averaged over much less than 0.1 eV, and a mean over that range differs from it.", "The anisotropic transition temperature is from equations that let the gap vary over the Fermi surface, and follow the density of states away from the Fermi level. At a quarter of that temperature, the middle 90% of the states at the Fermi level have gaps of 0.18 to 0.36 meV, a spread of 68% of their mean.", "With an eighth of the points on the mesh for the Fermi surface, λ comes out 7% lower, and the transition 0.3 K lower. That is usually mostly the coarser mesh's own error, and no error bar. The full mesh's density of states is within 3% of the converged one. The phonons' own mesh wasn't refined. The phonons were calculated directly at none of the wavevectors that would double the primitive cell, so an instability there could be missed. Correcting the interpolated phonons on a finer mesh of k-points moves λ by an estimated 15%, so it is rougher than usual."]}, "run_times": {"this_property": ["Our DFT code, r²SCAN single point (8 atoms, 60 k-points): 7 s on 4 vCPUs (AMD EPYC).", "Our DFT code, r²SCAN relaxation, 2 runs (8 atoms): 17 s (243 k-points, 7 steps) and 17 s (480 k-points, 5 steps) on 16 vCPUs (AMD EPYC).", "Our DFT code, r²SCAN DFPT electron–phonon coupling with its ground state, Boltzmann resistivity and Eliashberg equations (8 atoms, 243 k-points, 9-point q-mesh, 4,608-point fine k- and q-mesh): 28 min on 60 vCPUs (Intel Xeon).", "Together these used 28 vCPU-hours."]}}